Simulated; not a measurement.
{"material": "amorphous Al₆₁La₂₈Zr₁₁ oxide", "family": "amorphous high-κ oxides", "design": {"base": "Al", "second": "La", "second_percent": 28, "third": "Zr", "third_percent": 11, "fourth": null, "fourth_percent": 0, "nitrogen": 0}, "nominal_atomic_percent": {"Al": 23.87, "La": 10.96, "O": 60.86, "Zr": 4.31}, "method": "One cell of this glass, which learned potentials quenched from the melt and DFT then relaxed. One cell's values scatter about the glass's. Springs kept the hot anions from pairing. So fast a quench leaves more disorder than a real glass has, and the composition may really crystallise or unmix. VASP then calculated the cells in r²SCAN+rVV10 at one k-point, without spin. A cell counts as relaxed if no force is over 0.15 eV/Å. A learned potential proposes how the ions follow a strain or a field, and directions in which it slides are pinned. That can leave one cell's modulus a fifth too high. The moduli are Voigt's averages, an upper bound. Neighbours are counted within 1.32 times the cation's usual distance to its three nearest anions, and their means are over the cations. The mean bond length averages each kind of bond's median. The formation energy is from the elements' crystals and molecules, whose runs had their own cutoff and k-meshes, with no correction. The electrons' responses are plain r²SCAN's. The spectrum is of independent electrons on a finer mesh, with the empty bands raised by HSE06's shift. Tauc's line is fitted where α is 30,000 to 200,000 per cm, and no gap is given where it ends well below the cells' lowest transitions. The index is at 633 nm, from ε∞ in a finite field, with that spectrum's dispersion.", "check_against_measurements": {"summary": "Against measurements on dense films and bulk glasses of oxides and oxynitrides, this method's mean error, and its root-mean-square error in a change, were: density 1% low and 5% (45 cases); Young's modulus 18% low and 21% (29 cases); index 1% high and 3% (34 cases); dielectric constant κ 3% low and 37% (76 cases); Tauc gap 13% low and 23% (31 cases, and 1 with no value). Over amorphous materials of all sorts, they were 1% high and 2% for 50 bond lengths, and 1% high and 13% for 53 coordination numbers. No formation energy or thermal conductivity was compared.", "properties": {"density": {"bar": "met", "least_change_taken_as_resolved": "12%"}, "Young's modulus": {"bar": "missed, with an error in a change of 21% (23% among films), against a bar of 11% and 64% for predicting no change", "least_change_taken_as_resolved": "26%"}, "refractive index": {"bar": "missed, with an error in a change of 4.1% among films, against a bar of 3.5% and 19% for predicting no change", "least_change_taken_as_resolved": "7%"}, "dielectric constant κ": {"bar": "missed, with an error in a change of 37% (45% among films), against a bar of 15% and 90% for predicting no change", "least_change_taken_as_resolved": "57%"}, "Tauc gap": {"bar": "missed, with an error in a change of 23%, against a bar of 9% and 39% for predicting no change", "least_change_taken_as_resolved": "26%"}, "mean bond length": {"bar": "missed, with an error in a change of 2.7% among films, against a bar of 2% and 22% for predicting no change", "least_change_taken_as_resolved": "4%"}, "mean coordination number": {"bar": "missed, with an error in a change of 13% (15% among films), against a bar of 10% and 69% for predicting no change", "least_change_taken_as_resolved": "17%"}}}, "atoms_in_the_cell": {"Al": 23, "La": 11, "O": 59, "Zr": 4}, "density_g_per_cm3": 4.483, "youngs_modulus_gpa": 109.975, "mean_coordination": 5.263, "mean_bond_length_angstrom": 2.095, "formation_energy_ev_per_atom": -3.468, "bulk_modulus_gpa": 95.831, "shear_modulus_gpa": 42.016, "failures": [], "structure_from_the_learned_potential": {"cubic_cell_side_angstrom": 10.867, "positions_angstrom": {"Al": [[1.184, 2.338, 9.418], [7.893, 5.152, 6.831], [9.011, 2.39, 7.681], [4.977, 0.387, 10.455], [2.975, 7.307, 9.782], [4.491, 2.771, 4.619], [7.368, 9.163, 4.178], [7.002, 9.856, 1.153], [0.119, 5.348, 7.538], [5.128, 5.233, 8.407], [0.944, 5.036, 10.165], [1.041, 3.638, 1.734], [4.316, 7.894, 1.571], [4.939, 10.775, 2.823], [9.647, 9.046, 1.818], [4.077, 4.901, 2.266], [5.076, 9.91, 5.85], [2.412, 10.431, 4.905], [2.487, 3.675, 7.211], [7.538, 2.82, 5.062], [3.513, 2.019, 1.836], [7.536, 2.159, 1.889], [5.549, 3.506, 0.095]], "La": [[1.721, 10.629, 7.856], [10.362, 7.723, 5.291], [8.526, 4.321, 10.335], [9.692, 7.845, 9.575], [5.012, 1.674, 7.704], [5.404, 6.138, 5.181], [10.397, 1.435, 3.984], [1.79, 10.24, 1.322], [9.59, 0.585, 10.302], [7.771, 6.291, 2.375], [5.613, 8.62, 8.741]], "O": [[10.847, 5.073, 1.087], [2.33, 2.109, 8.095], [3.976, 0.522, 1.025], [0.179, 8.406, 0.728], [4.253, 3.95, 7.639], [5.033, 6.367, 2.141], [7.907, 8.56, 8.242], [2.601, 7.959, 2.032], [3.96, 6.569, 8.484], [10.189, 9.954, 8.173], [3.075, 5.875, 5.68], [8.664, 9.647, 5.302], [10.395, 2.506, 8.761], [10.313, 5.526, 9.264], [8.917, 2.251, 0.775], [4.125, 3.536, 1.119], [0.347, 3.551, 3.422], [5.52, 2.019, 10.068], [8.09, 3.842, 7.987], [4.502, 1.679, 3.255], [8.102, 2.331, 3.505], [5.412, 9.209, 1.95], [8.875, 2.023, 5.982], [4.62, 8.271, 6.305], [8.258, 6.511, 0.247], [7.956, 9.167, 2.544], [6.284, 10.1, 10.419], [1.623, 4.666, 8.506], [0.752, 6.961, 7.147], [0.895, 6.395, 4.033], [10.533, 10.512, 2.334], [4.629, 4.332, 3.814], [4.123, 10.754, 8.996], [9.878, 7.491, 2.77], [5.907, 2.347, 5.56], [6.61, 0.637, 1.818], [4.257, 7.999, 10.7], [5.905, 4.801, 9.89], [6.393, 5.956, 7.37], [7.153, 7.432, 4.382], [8.152, 1.031, 8.419], [8.678, 9.491, 0.315], [9.418, 5.96, 6.724], [1.091, 0.664, 10.082], [6.248, 10.375, 7.069], [0.784, 4.2, 6.288], [2.306, 4.918, 2.367], [1.881, 6.384, 10.741], [1.798, 1.973, 2.031], [1.312, 3.407, 10.789], [1.006, 0.48, 5.38], [2.978, 3.076, 5.483], [6.829, 3.705, 1.307], [7.452, 4.587, 5.214], [1.858, 8.884, 5.65], [3.684, 0.076, 6.072], [2.316, 8.512, 8.679], [5.889, 10.142, 4.321], [3.175, 10.318, 3.349]], "Zr": [[1.696, 4.614, 4.549], [2.672, 7.461, 6.827], [0.923, 6.779, 1.938], [8.349, 10.213, 7.255]]}}, "structure_relaxed_by_dft": {"cubic_cell_side_angstrom": 10.86, "positions_angstrom": {"Al": [[1.165, 2.332, 9.424], [7.885, 5.176, 6.754], [8.999, 2.398, 7.655], [4.984, 0.386, 10.46], [2.99, 7.28, 9.797], [4.447, 2.738, 4.635], [7.387, 9.152, 4.17], [7.003, 9.847, 1.164], [0.113, 5.356, 7.511], [5.131, 5.221, 8.356], [0.913, 5.031, 10.153], [1.002, 3.648, 1.736], [4.347, 7.872, 1.6], [4.949, 10.775, 2.827], [9.653, 9.062, 1.824], [4.043, 4.898, 2.253], [5.074, 9.904, 5.84], [2.407, 10.423, 4.901], [2.472, 3.67, 7.211], [7.525, 2.82, 5.031], [3.499, 2.026, 1.837], [7.52, 2.162, 1.865], [5.538, 3.518, 0.082]], "La": [[1.722, 10.621, 7.863], [10.408, 7.77, 5.308], [8.49, 4.325, 10.296], [9.72, 7.838, 9.58], [5.015, 1.676, 7.713], [5.374, 6.167, 5.084], [10.391, 1.448, 3.968], [1.8, 10.228, 1.318], [9.565, 0.575, 10.286], [7.951, 6.134, 2.46], [5.591, 8.612, 8.741]], "O": [[10.801, 5.092, 1.095], [2.312, 2.104, 8.107], [3.963, 0.531, 1.023], [0.184, 8.411, 0.736], [4.238, 3.92, 7.647], [5.015, 6.351, 2.23], [7.897, 8.534, 8.272], [2.621, 7.942, 2.039], [3.966, 6.551, 8.486], [10.188, 9.927, 8.167], [3.073, 5.831, 5.753], [8.665, 9.618, 5.326], [10.371, 2.49, 8.753], [10.279, 5.511, 9.232], [8.9, 2.268, 0.748], [4.111, 3.541, 1.104], [0.313, 3.588, 3.425], [5.535, 2.016, 10.069], [8.086, 3.865, 7.922], [4.496, 1.677, 3.251], [8.103, 2.341, 3.474], [5.419, 9.208, 1.962], [8.863, 2.036, 5.954], [4.606, 8.259, 6.267], [8.276, 6.479, 0.31], [8.001, 9.265, 2.564], [6.276, 10.075, 10.419], [1.608, 4.663, 8.505], [0.744, 6.987, 7.199], [0.945, 6.399, 4.047], [10.556, 10.534, 2.311], [4.459, 4.312, 3.835], [4.12, 10.75, 9.001], [9.915, 7.527, 2.803], [5.897, 2.362, 5.549], [6.589, 0.65, 1.799], [4.288, 7.937, 10.722], [5.918, 4.789, 9.842], [6.363, 5.944, 7.284], [7.185, 7.414, 4.326], [8.135, 1.041, 8.392], [8.678, 9.473, 0.313], [9.425, 5.968, 6.658], [1.072, 0.653, 10.09], [6.244, 10.354, 7.063], [0.793, 4.213, 6.273], [2.273, 4.924, 2.333], [1.846, 6.387, 10.725], [1.787, 2.002, 2.06], [1.268, 3.405, 10.791], [0.982, 0.454, 5.364], [2.944, 3.018, 5.512], [6.81, 3.71, 1.306], [7.446, 4.598, 5.127], [1.855, 8.881, 5.674], [3.683, 0.083, 6.062], [2.364, 8.509, 8.7], [5.905, 10.135, 4.322], [3.189, 10.306, 3.353]], "Zr": [[1.74, 4.6, 4.538], [2.681, 7.446, 6.853], [0.941, 6.776, 1.942], [8.334, 10.185, 7.266]]}}, "run_times": ["melt and quench on the learned potential PET-MAD-S 1.6 (with VASP's single points, to correct its pressure), 6 runs (97 to 102 atoms): 5,847 to 7,440 s each on 4 vCPUs (AMD EPYC).", "r²SCAN+rVV10 relaxation in VASP, 6 runs (97 to 102 atoms): 411 to 1,992 s each on 16 vCPUs (AMD EPYC, Intel Xeon).", "r²SCAN response to a field in VASP, 4 runs (97 to 102 atoms): 988 to 3,258 s each on 16 vCPUs (AMD EPYC, Intel Xeon).", "r²SCAN+rVV10 force constants in VASP, 4 runs (97 to 102 atoms): 850 to 1,097 s each on 16 vCPUs (AMD EPYC, Intel Xeon).", "r²SCAN+rVV10 elastic constants in VASP, 6 runs (97 to 102 atoms): 758 to 1,566 s each on 16 vCPUs (AMD EPYC, Intel Xeon).", "HSE06 levels in VASP, 4 runs (97 to 102 atoms): 271 to 574 s each on 16 vCPUs (AMD EPYC).", "r²SCAN optical spectrum in VASP, 4 runs (97 to 102 atoms): 503 to 1,122 s each on 16 vCPUs (AMD EPYC, Intel Xeon)."]}